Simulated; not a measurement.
{"formula": "CrMn4Al3", "space_group": "P4/mmm", "property": "altermagnetism and spin splitting", "method": {"name": "r²SCAN", "program": "dft", "known_error": "Its classing of a given order agreed with a second analysis for all 137 antiferromagnets in our tests, so it is as sure as the calculated order and structure."}, "notes": ["The remaining notes are on the crystal's structure and ground state.", "r²SCAN puts the magnetic metals Cr, Fe and Co too low in energy beside many of their compounds, so one that has been made can seem unstable, most of all where that element is among its competing phases.", "r²SCAN can give a metal moments that are too large, or that the real one lacks, and can choose the wrong order.", "r²SCAN's large moments on Mn made several metals' volumes over 5% too large in our tests."], "values": {"is_altermagnet": false, "largest_spin_moment_within_a_sphere_μB": 3.21}, "structure": {"cell": {"a": 2.817, "c": 13.87}, "sites": [["Cr", "1a", 0, 0, 0], ["Mn", "2h", 0.5, 0.5, 0.1197], ["Mn", "2h", 0.5, 0.5, 0.3728], ["Al", "1b", 0, 0, 0.5], ["Al", "2g", 0, 0, 0.2441]], "relaxed_in": "r²SCAN", "starting_structure": "a calculated one from the Alexandria database"}, "ground_state": {"method": "r²SCAN", "program": "dft", "energy_above_hull_meV_per_atom": 40, "magnetic_order": "antiferromagnetic"}, "notes_on_the_results": {"notes": ["In the calculated order, spins are opposed in all of the Cr–Mn1 pairs at 2.59 Å and in none of the Cr–Cr pairs at 2.82 Å. An element's sites are numbered as they come in the structure. The real crystal's pattern can be another.", "It isn't an altermagnet, since a translation takes one spin's atoms to the other's, which makes the two spins' bands the same at every k-point. None of the orders that were searched is one."]}}